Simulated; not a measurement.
{"formula": "K3SnTe3", "space_group": "P2_1/c", "property": "effective masses", "method": {"name": "r²SCAN+rVV10 without spin–orbit coupling or phonons, as the bare bands' conductivity masses, averaged over each edge's carriers at 300 K", "program": "The DFT code and BoltzTraP2 26.3.1", "known_error": "In our tests against HSE06 with spin–orbit coupling, r²SCAN's mean masses were 8% off for the electrons of 12 semiconductors and 13% off for the holes of nine, which were mostly too light."}, "notes": ["A carrier's mass is the harmonic mean over directions.", "The distance to the next band is the least at one k-point, among the states within 0.1 eV of the edge.", "Spin–orbit coupling on its heavy atoms can change the masses markedly.", "Coordinates of k are in the reciprocal axes of the conventional cell.", "The remaining notes are on the crystal's structure and ground state.", "The gap in r²SCAN+rVV10 is typically 20 to 30% too narrow, by our tests."], "caution": "Some of these results are doubtful; see the notes after them.", "structure": {"cell": {"a": 9.536, "b": 13.579, "c": 9.538, "beta": 116.34}, "sites": [["K", "4e", 0.003, 0.1553, 0.4883], ["K", "4e", 0.2254, 0.0658, 0.2032], ["K", "4e", 0.4407, 0.7179, 0.7979], ["Sn", "4e", 0.3464, 0.0083, 0.876], ["Te", "4e", 0.1685, 0.6341, 0.4262], ["Te", "4e", 0.2415, 0.1957, 0.8798], ["Te", "4e", 0.3553, 0.5266, 0.0964]], "relaxed_in": "r²SCAN+rVV10", "starting_structure": "a measured one from the Crystallography Open Database"}, "values": {"electron_mass_mₑ": 1.1, "electron_masses_by_direction_mₑ": {"normal to the bc plane": 0.68, "along b": 0.99, "along c": 3.3}, "electron_density_of_states_mass_mₑ": 2.0, "effective_density_of_conduction_states_at_300_K_per_cm3": 7.2e+19, "conduction_bottom_at": "near k = (0.25, 0, −0.5)", "distance_to_the_next_conduction_band_eV": 0.1, "hole_mass_mₑ": 0.91, "hole_masses_by_direction_mₑ": {"at 6° from the normal to the bc plane": 0.49, "along b": 0.96, "at 6° from c": 4.9}, "hole_density_of_states_mass_mₑ": 2.0, "effective_density_of_valence_states_at_300_K_per_cm3": 6.9e+19, "valence_top_at": "zone-boundary point k = (0.5, 0, 0)", "distance_to_the_next_valence_band_eV": 0.14}, "ground_state": {"method": "r²SCAN+rVV10", "program": "dft", "energy_above_hull_meV_per_atom": 0, "magnetic_order": "none"}, "notes_on_the_results": {"notes": ["HSE06 puts the valence top at Γ, so the holes' masses may differ from these."]}, "run_times": {"this_property": ["r²SCAN+rVV10 single point with band energies, 7 runs (28 atoms, 12 k-points): from 16 s (bands at 1 k-point) to 3.5 min (bands at 320 k-points) on 16 vCPUs (AMD EPYC), summing to 13 min.", "BoltzTraP2, band interpolation and Boltzmann transport (28 atoms, 9 bands, 499 irreducible k-points): 5 s on 4 vCPUs (AMD EPYC).", "Together these used 3.6 vCPU-hours."]}}